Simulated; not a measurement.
{"formula": "MgTiMoO6", "space_group": "P4_2nm", "property": "orbital make-up of the electronic states", "method": {"name": "r²SCAN, with Löwdin's projections of the states", "program": "our DFT code", "known_error": "In our tests on 61 crystals, our DFT code and VASP agreed within 0.05 eV on a centre and 1 point on a share nine times in ten, but another choice of orbitals often changes a share by 10 to 60% of itself, and typically moves a centre by 0.1 eV, or by 0.3 for an early metal's d and 0.7 for a metal's p."}, "notes": ["Our DFT code projects the states on free atoms' orbitals, made orthogonal by Löwdin's method, and our own script averages over energy, so counts and shares are approximate.", "A shell's centre is the mean energy of the middle 80% of its filled states, over all its element's atoms, and its marks are the means around their 10% and 90% points. Its count includes its share of the bonds, so a formally empty shell has one too.", "What a shell has below the lowest energy that is counted, as in the 2s bands of N, O and F, is left out, so its count can be short.", "Energies are from the valence-band top, and states are counted down to −12 eV. A shell may have gaps between its marks, so its centre is a mean and needn't be a level. Weight in a distant band can pull a mark far out, and the centre too.", "The shares of the highest filled and the lowest empty state are means over any states that are degenerate with them. Those within 0.3 eV can differ, since a flatter band nearby can outweigh that state.", "The rest of the states lies in shells that aren't named, such as most elements' outer s, or in no orbital, as between the atoms. Most metals' empty p shells aren't projected on, so their neighbours' counts and shares take in part of that weight.", "The remaining notes are on the crystal's structure and ground state.", "The gap in r²SCAN is typically 20 to 30% too narrow, by our tests."], "structure": {"cell": {"a": 4.651, "c": 8.913}, "sites": [["Mg", "2a", 0, 0, 0], ["Ti", "2a", 0, 0, 0.3303], ["Mo", "2a", 0, 0, 0.6665], ["O", "4c", 0.1876, 0.1876, 0.5017], ["O", "4c", 0.2017, 0.2017, 0.8175], ["O", "4c", 0.2065, 0.2065, 0.1747]], "relaxed_in": "r²SCAN", "starting_structure": "a calculated one from the Alexandria database"}, "values": {"filled_shells": {"Ti 3d": {"electrons_per_atom": 1.9, "centre_eV": -3.64, "lower_mark_eV": -5.6, "upper_mark_eV": -1.7}, "Mo 4d": {"electrons_per_atom": 3.3, "centre_eV": -4.82, "lower_mark_eV": -5.9, "upper_mark_eV": -2.7}, "O 2p": {"electrons_per_atom": 4.9, "centre_eV": -2.81, "lower_mark_eV": -5.4, "upper_mark_eV": -0.9}}, "shares_within_0.3_eV_of_the_valence_band_top_percent": {"O 2p": 98, "Ti 3d": 1, "the rest": 1}, "shares_within_0.3_eV_of_the_conduction_band_bottom_percent": {"Mo 4d": 49, "Ti 3d": 31, "O 2p": 17, "the rest": 2}, "shares_of_the_highest_filled_state_percent": {"O 2p": 98, "Ti 3d": 1}, "shares_of_the_lowest_empty_state_percent": {"Mo 4d": 50, "Ti 3d": 35, "O 2p": 13, "the rest": 2}}, "ground_state": {"method": "r²SCAN", "program": "our DFT code", "energy_above_hull_meV_per_atom": 78, "magnetic_order": "none"}, "run_times": {"this_property": ["Our DFT code, r²SCAN single point with density of states (18 atoms, 108 k-points, 1,008-point k-mesh for the density of states): 27 s on 16 vCPUs (AMD EPYC)."]}}